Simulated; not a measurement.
{"formula": "Sc4Ru3Al", "space_group": "R-3m", "property": "Mössbauer parameters", "of": {"nucleus": "99Ru"}, "method": {"name": "r²SCAN", "program": "dft", "known_error": "In our tests its isomer shifts missed 11 measured ones by 0.06 mm/s on average, of a range of 1.9."}, "notes": ["The parameters are for atoms at rest. Velocities are for the γ ray of 89.4 keV. The coupling is eQVzz, for the excited level's tabulated quadrupole moment Q of +231 mb (Stone, IAEA, INDC(NDS)-0833, 2021). A site's number counts its element's sites in the structure's order.", "The isomer shift is against Ru metal, from the density at the nucleus by a straight line that is fitted to the measured shifts of 11 sites. Four of those are complex ions, which we calculated in salts of our own choice. We haven't compared this nucleus's calculated couplings with measured ones."], "caution": "The crystal's structure or ground state is in some doubt; see the notes after the results.", "values": {"sites": {"Ru1": {"isomer_shift_mm_per_s": -0.15, "quadrupole_coupling_mm_per_s": 0.17, "Vzz_1e21_V_per_m2": 2.24, "asymmetry": 0, "Vzz_axis": "along c (towards a neighbouring Sc)"}, "Ru2": {"isomer_shift_mm_per_s": -0.04, "quadrupole_coupling_mm_per_s": -0.18, "Vzz_1e21_V_per_m2": -2.26, "asymmetry": 0, "Vzz_axis": "along c (towards a neighbouring Sc)"}}, "mean_isomer_shift_mm_per_s": -0.08}, "structure": {"cell": {"a": 4.569, "c": 22.464}, "sites": [["Sc", "6c", 0, 0, 0.1197], ["Sc", "6c", 0, 0, 0.371], ["Ru", "3a", 0, 0, 0], ["Ru", "6c", 0, 0, 0.2468], ["Al", "3b", 0, 0, 0.5]], "relaxed_in": "r²SCAN", "starting_structure": "a guess, made by putting other elements into another crystal's structure, and relaxing or resizing it with learned potentials"}, "ground_state": {"method": "r²SCAN", "program": "dft", "energy_above_hull_meV_per_atom": 3, "magnetic_order": "none"}, "notes_on_the_results": {"notes": ["By Löwdin's projections, Ru1's d orbitals hold 7.62 electrons, and dxy + dx²−y² − (dxz + dyz)/2 − dz² is +0.03, with z along the axis of Vzz; Ru2's d orbitals hold 7.56 electrons, and dxy + dx²−y² − (dxz + dyz)/2 − dz² is −0.02, with z along the axis of Vzz. These counts move charge from anions to cations, so they compare only between sites with like neighbours, and to about 0.03 electron. A positive imbalance makes Vzz more positive, but uneven p orbitals, which aren't counted, often outweigh it.", "The remaining notes are on the crystal's structure and ground state.", "Learned potentials relaxed some other structures of this formula and put them higher, and DFT didn't calculate them, so one may still be lower."]}, "run_times": {"this_property": ["r²SCAN single point with electric field gradients (8 atoms, 2,916 k-points): 13 s on 16 vCPUs (AMD EPYC).", "r²SCAN single point with electric field gradients (8 atoms, 1,372 k-points): 21 s on 4 vCPUs (AMD EPYC).", "r²SCAN single point (8 atoms, 864 k-points): 16 s on 4 vCPUs (AMD EPYC).", "Together these used 5.9 vCPU-minutes."]}}